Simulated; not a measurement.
{"formula": "CaYb(CN2)Br2", "space_group": "Cm", "property": "refractive index and optical absorption", "method": {"name": "r²SCAN by independent particles, moved to HSE06's gap, without excitons, local fields, phonons or spin–orbit coupling", "program": "dft", "known_error": "We have no test on compounds of ytterbium, and in our tests on 54 other crystals with direct gaps over 1.2 eV, it missed the refractive index measured below the gap by 3% on average."}, "notes": ["The onsets share the error of HSE06's gap. In our tests on two compounds of divalent ytterbium, HSE06's gap without spin–orbit coupling was 0.3 and 0.85 eV narrower than the measured one.", "HSE06 puts ytterbium's filled 4f levels too high, so a gap that starts from them is too narrow, and far too narrow with the coupling.", "The remaining notes are on the crystal's structure and ground state.", "r²SCAN binds trivalent Yb too weakly, by about 0.6 eV for each Yb atom beyond its usual error, and divalent YbCl₂ by 0.4, in our tests against measurement.", "r²SCAN puts ytterbium's filled 4f states too high, so the real gap may be much wider than r²SCAN's.", "With spin–orbit coupling a gap in r²SCAN is usually too narrow, so it needn't be nearer the real one than the gap without."], "caution": "Some of these results are doubtful; see the notes after them.", "structure": {"cell": {"a": 9.566, "b": 4.043, "c": 7.303, "beta": 97.69}, "sites": [["Ca", "2a", 0, 0, 0], ["Yb", "2a", 0.3706, 0, 0.5783], ["C", "2a", 0.6852, 0, 0.7886], ["N", "2a", 0.5671, 0, 0.8374], ["N", "2a", 0.8034, 0, 0.7393], ["Br", "2a", 0.0601, 0, 0.4415], ["Br", "2a", 0.3125, 0, 0.1415]], "relaxed_in": "r²SCAN", "starting_structure": "a calculated one from the Open Quantum Materials Database"}, "values": {"refractive_index_at_long_wavelengths": 1.92, "electronic_permittivity": 3.7, "refractive_index_at_589_nm": 1.99, "refractive_index_at_589_nm_by_polarisation": {"at 23° from c": 1.9, "along b": 1.91, "at 15° from a": 2.16}, "birefringence_at_long_wavelengths": 0.235, "birefringence_at_589_nm": 0.257, "abbe_number": 13, "onset_of_direct_absorption_at_1_per_μm_eV": 3.16, "onset_above_band_gap_eV": 0.08, "onset_of_direct_absorption_at_10_per_μm_eV": 3.23, "direct_absorption_at_589_nm_per_μm": 0, "efficiency_of_an_ideal_solar_cell_0.5_μm_thick_by_direct_absorption_percent": 3.0}, "ground_state": {"method": "r²SCAN", "program": "dft", "energy_above_hull_meV_per_atom": 6, "magnetic_order": "none"}, "notes_on_the_results": {"notes": ["The shift to HSE06's gap, of 1.97 eV, is probably set by d or f levels. It would then be false for the other transitions, and this spectrum far from the real one.", "Every transition is moved up by 1.97 eV, which makes the least direct gap 3.14 eV, as in HSE06. The band gap in HSE06 is 3.08 eV, and without phonons nothing is absorbed between the two.", "The transition across r²SCAN's least direct gap, at Γ, is weak: its Kane energy 2|p|²/m is 0.01 eV, as a mean over polarisations. That is summed over the 6 transitions within about 0.03 eV of the lowest. No transition at that point up to 3.0 eV higher has a mean Kane energy of 1 eV. But absorption is strong just above that gap, so the transition across the least direct gap doesn't describe the edge.", "The polarisations' onsets lie close together: their spread, from where one reaches 1 per μm to where all do, is 0.02 eV.", "Up to 10 eV, the mean ε₂, smoothed by 0.1 eV, has 5 peaks, of which the lowest in energy and the most prominent are 2.5 at 3.4 eV, 1.5 at 3.9 eV, 4.3 at 8.4 eV and 6.4 at 9.6 eV.", "Sunlight (AM1.5G) offers 1.5 mA/cm² above the band gap of 3.08 eV, of which a film 500 nm thick on a mirror, with no reflection at its front, absorbs 1.2 by direct transitions. With only the radiative loss of a perfect absorber with that gap, a film's efficiency would be 3.0%. That is as uncertain as the absorption near the edge.", "The shift exceeds the gap that it corrects, so the strength of the absorption near the edge is uncertain. Local fields, which are strong in a molecule or a molecular ion, would lower the index most along its bonds, and can halve the birefringence. r²SCAN misplaces the f levels of Yb, so the transitions from or to them are unreliable.", "Spin–orbit coupling, which is left out, narrows the least direct gap by 0.63 eV, and may move the onsets by as much. The Abbe number would be lower, with the edge so near to blue light. A solar cell's efficiency could be far from this one."]}, "run_times": {"this_property": ["HSE06 single point with band energies (7 atoms, 108 k-points, bands at 6 k-points): 2.2 min on 16 vCPUs (Intel Xeon).", "r²SCAN single point with independent-particle optics (7 atoms, 120 k-points, 60-point k-mesh for the optics, 69 bands, k·p interpolation between the k-points): 57 s on 4 vCPUs (Intel Xeon).", "r²SCAN single point with independent-particle optics (7 atoms, 120 k-points, 1 k-point for the optics, 21 empty bands): 37 s on 4 vCPUs (Intel Xeon).", "Together these used 41 vCPU-minutes."]}}